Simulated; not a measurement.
{"formula": "CuAlTeSe", "space_group": "Cc", "property": "point defect", "of": {"defect": "N on Se's site"}, "method": {"name": "DD-RSH-CAM supercell at one k-point, with the atoms held where r²SCAN left them after a search in PBEsol, and corrected for its size", "program": "VASP 6.6.1, with our DFT code for the band gap and the permittivities, and pydefect 0.10.1 for the correction", "known_error": "Four deep acceptors' levels were 0.4 to 1.2 eV deeper than measured."}, "notes": ["Charges from +1 to −1 were calculated, in a supercell of 48 atoms whose images lie 10.8 Å apart. There, at one mean-value k-point, away from Γ, VASP relaxed eight defect structures with PBEsol, and then, with r²SCAN, the best at each charge that the defect held. A relaxation stops, often at its first step in the second functional, once it is predicted to gain under 4 meV more in the first or 8 meV in the second, and that gain is counted. One that runs out of steps may have up to 50 meV left. The size correction (after Kumagai and Oba) uses a static permittivity of 9.6 to 9.9 by axis.", "Only the nearest neighbours are listed, so longer bonds may be left out.", "The remaining notes are on the crystal's structure and ground state.", "r²SCAN puts Cu's and Ag's filled d levels too high, so such a compound's gap is typically 0.6 to 1.1 eV too narrow, and can close."], "caution": "Some of these results are doubtful; see the notes after them.", "structure": {"cell": {"a": 8.228, "b": 8.225, "c": 7.037, "beta": 124.99}, "sites": [["Cu", "4a", 0, 0.1375, 0], ["Al", "4a", 0.0245, 0.3869, 0.499], ["Te", "4a", 0.1355, 0.1218, 0.7498], ["Se", "4a", 0.1385, 0.3758, 0.2491]], "relaxed_in": "r²SCAN", "starting_structure": "a calculated one from the Open Quantum Materials Database"}, "values": {"host_band_gap_eV": 2.72, "stable_charges": [0, -1], "transition_levels": [{"charges": "0/-1", "above_valence_band_eV": 0.56, "below_conduction_band_eV": 2.15}]}, "ground_state": {"method": "r²SCAN", "program": "our DFT code", "energy_above_hull_meV_per_atom": 16, "magnetic_order": "none"}, "notes_on_the_results": {"notes": ["VASP then ran DD-RSH-CAM on two of the defect's structures and on the perfect cell, with the atoms held. Those are the states that were stable in r²SCAN or might become so, and the hybrid hasn't tested any other charge. The valence-band top is the perfect cell's highest level, moved by r²SCAN's step from its k-point to the true top, and the gap of 2.7 eV is DD-RSH-CAM's by our DFT code. These values leave out spin–orbit coupling, which narrows the ground state's gap by 0.05 eV. DD-RSH-CAM's share of exact exchange falls from 100% at short range to 13% at long range, which is the inverse of the crystal's electronic permittivity, and is half way between at 0.4 Å. In our tests DD-RSH-CAM gives Cu₂O its measured gap, but makes those of CuCl, CuBr and CuI 0.5 to 0.8 eV too wide.", "As the Fermi level rises through the gap, the defect's charge goes from 0 to −1. (0/−1) lies 0.56 eV above the valence-band top and 2.15 eV below the conduction-band bottom. No positive state was found to be stable in the gap.", "Counting from the valence-band top, the study from r²SCAN's energies, in HSE06's gap of 2.2 eV, has (0/−1) shallow, about 0.068 eV from the valence-band top by a hydrogen-like model.", "At a charge of −1, it has 2 Al at 1.84 Å and 2 Cu at 2.00 Å, where Se had 2 Al at 2.43 Å and 2 Cu at 2.44 Å, and lies 0.3 Å off the site. At a charge of 0, with one unpaired electron and 87% of the atoms' spin on one Cu, it has 2 Al at 1.84 Å and 2 Cu at 1.99 Å, where Se had 2 Al at 2.43 Å and 2 Cu at 2.44 Å, and lies 0.3 Å off the site.", "At a charge of 0, DD-RSH-CAM leaves a force of 1.0 eV/Å, net of any in the perfect cell, on an atom, so that state might gain up to some tenths of an eV by relaxing."]}, "run_times": {"this_property": ["Our DFT code, r²SCAN DFPT permittivity and Born charges with their ground state (8 atoms, 75 k-points, 320-point k-mesh for the density and further k-points of its own for the field's response): 65 s on 16 vCPUs (AMD EPYC).", "Our DFT code, RPA@r²SCAN dielectric matrix at one q-point with its ground state (8 atoms, 4 k-points, 814 empty bands, 150 eV screening cutoff): 33 s on 16 vCPUs (Intel Xeon).", "Our DFT code, DD-RSH-CAM single point (8 atoms, 60 k-points): 2.3 min on 16 vCPUs (Intel Xeon).", "Our DFT code, DD-RSH-CAM's screened stand-in single point with band energies (8 atoms, 60 k-points, bands at 3 k-points): 4.9 min on 16 vCPUs (Intel Xeon).", "Our DFT code, r²SCAN single point (8 atoms, 60 k-points): 10 s on 4 vCPUs (Intel Xeon).", "Our DFT code, HSE06 single point with band energies (8 atoms, 60 k-points, bands at 3 k-points): 89 s on 16 vCPUs (Intel Xeon).", "Our DFT code, r²SCAN single point with band energies (8 atoms, 100 k-points, bands at 4 k-points): 20 s on 4 vCPUs (Intel Xeon).", "Our DFT code, r²SCAN DFPT Γ-point phonons, permittivity and Born charges with their ground state (8 atoms, 75 k-points, 320-point k-mesh for the density and further k-points of its own for the field's response): 83 s on 16 vCPUs (AMD EPYC).", "pydefect, finite-size charge corrections, 8 runs: 2 to 3 s each on 4 vCPUs, summing to 19 s.", "Its runs, timed or not, include those on the perfect crystal, and the semilocal search for the defect's structures."]}}